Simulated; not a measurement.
{"formula": "KPd2Se3", "space_group": "R-3m", "property": "relaxed structure and formation energy", "method": {"name": "r²SCAN+rVV10", "program": "dft"}, "notes": ["A learned potential took the relaxation's first steps, and DFT finished it. No distortion of lower symmetry was looked for, except any that an order of spins or orbitals brings, so the crystal may be unstable against one.", "The hull is built from a list of measured and predicted phases of these elements, in the same method. Most of those were relaxed by a learned potential and then loosely by DFT, which in a few left the potential's cell as it was.", "In our tests the cohesive energies of 22 transition metals missed by 0.4 eV per atom on average, and a compound carries its elements' errors in proportion.", "A label such as Pd1 counts that element's sites, in the structure's order.", "The formation energy is relative to bcc K, fcc Pd (ferromagnetic in r²SCAN+rVV10, unlike the real metal; the moments lower that metal by about 10 meV per Pd atom) and trigonal Se.", "Our list of phases has no other structure of this formula, so none was compared."], "caution": "Some of these results are doubtful; see the notes after them.", "structure": {"cell": {"a": 7.286, "c": 19.276}, "sites": [["K", "6c", 0, 0, 0.2005], ["Pd", "3a", 0, 0, 0], ["Pd", "9e", 0.5, 0, 0], ["Se", "18h", 0.1629, 0.8371, 0.5991]], "relaxed_in": "r²SCAN+rVV10", "before_relaxation": {"source": "a calculated one, made by putting other elements into a structure from the Materials Project or the Crystallography Open Database and relaxing it with the learned potential PET-OMat", "space_group": "R-3m", "cell": {"a": 7.446, "c": 19.971}, "sites": [["K", "6c", 0, 0, 0.1985], ["Pd", "3a", 0, 0, 0], ["Pd", "9e", 0.5, 0, 0], ["Se", "18h", 0.1633, 0.8367, 0.6032]]}}, "values": {"formation_energy_eV_per_atom": -0.677, "energy_above_hull_meV_per_atom": 0, "cohesive_energy_eV_per_atom": 3.66, "band_gap_eV": 0.75, "gap_is_direct": true, "least_direct_gap_eV": 0.75, "density_g_per_cm3": 5.5, "volume_Å3_per_atom": 24.62, "magnetic_order": "none", "dimensions_of_bonding": 3, "is_polar": false, "nearest_neighbours_Å": {"Pd–Se": 2.45, "K–Pd": 3.31}, "neighbours": {"K": "3 Pd at 3.31 Å and 9 Se (3 at 3.34 and 6 at 3.85 Å) [3 more Se at 4.38 Å]", "Pd1": "6 Se at 2.51 Å [PdSe₆ octahedron, angles 84 to 96°]", "Pd2": "4 Se at 2.45 Å and 2 K at 3.31 Å [PdSe₄ square, angles 87 to 93°]", "Se": "3 Pd (2 at 2.45 and 1 at 2.51 Å) and 3 K (1 at 3.34 and 2 at 3.85 Å)"}, "shortest_distances_of_other_pairs_Å": {"Pd–Pd": 3.64}, "lowest_mixture_of_other_formulas": [{"formula": "K2Pd3Se4", "space_group": "Fddd", "share_of_atoms": 0.75, "formation_energy_eV_per_atom": -0.787, "structure_is_from": "the Materials Project"}, {"formula": "PdSe2", "space_group": "P-3m1", "share_of_atoms": 0.25, "formation_energy_eV_per_atom": -0.323, "structure_is_by_analogy": true}], "energy_above_that_mixture_meV_per_atom": -6}, "notes_on_the_results": {"notes": ["Through its 6 Se, Pd1 shares edges with 6 Pd. Through its 4 Se, Pd2 shares edges with 2 Pd, and corners with 4 Pd (Pd–Se–Pd 96°). That count leaves out K.", "The PdSe₂ in the mixture lies 9 meV per atom below a measured form, which is in space group Pbca (COD 1539273).", "The relaxed crystal is itself among the listed phases, one built by analogy with a form of KPt₂Se₃.", "No moments survive from a start with parallel spins.", "The band gap is direct, at the zone-boundary point k = (0, 0.5, 1). Here k is in the reciprocal axes of the conventional cell.", "At its size, the gap in r²SCAN+rVV10 is typically 20 to 40% too narrow, by our tests, and can be under half the real one."], "on_the_method": {"known_error": "On compounds with a large volume per atom in our tests, it missed measured formation enthalpies by 0.06 eV per atom and volumes by 1.7% on average. Its competing phases and elements may have used any of our builds. Put on one zero, their energies agreed within 0.13 meV per atom in nine of ten, but about one magnetic run in fifty ended in another state."}}, "run_times": {"relaxation_and_ground_state": ["r²SCAN+rVV10 single point, 2 runs (12 atoms): 12 s (3×3×3 k-mesh, spin-polarised) and 20 s (5×5×5 k-mesh) on 4 vCPUs (Intel Xeon).", "r²SCAN+rVV10 relaxation (12 atoms, 3×3×3 k-mesh, 5 steps): 19 s on 4 vCPUs (Intel Xeon).", "r²SCAN+rVV10 single point with band energies (12 atoms, 108 k-points, bands at 62 k-points): 16 s on 16 vCPUs (Intel Xeon).", "r²SCAN+rVV10 single point with band energies, 3 runs (12 atoms, 108 k-points, bands at 19 k-points): 15 to 38 s each on 4 vCPUs (Intel Xeon), summing to 80 s.", "Together these used 13 vCPU-minutes."]}}